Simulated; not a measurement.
{"formula": "Mn2TaSe4", "space_group": "P-1", "property": "band gap", "method": {"name": "HSE06, without phonons or spin–orbit coupling", "program": "dft", "known_error": "In our tests on 44 magnetic insulators of 3d metals, HSE06 missed the measured gap, mostly an edge of absorption, by 0.7 eV on average, and was usually too wide."}, "notes": ["The least direct gap is taken within one spin.", "HSE06's band edges were sought on its k-mesh, at points where the ground state's bands lie at or near their edges, and where its own levels pointed to a narrower gap. So a place that symmetry doesn't fix is usually taken from those bands, and is only rough.", "HSE06 can hold up moments and open a false gap in a compound that is really a metal, as many with one d electron or a mixed valence are.", "HSE06 with spin–orbit coupling isn't set up here for magnets.", "Spin–orbit coupling, which is left out, may change this gap.", "Coordinates of k are in the reciprocal axes of the conventional cell.", "The remaining notes are on the crystal's structure and ground state.", "r²SCAN can give a metal moments that are too large, or that the real one lacks, and can choose the wrong order."], "caution": "The crystal's structure or ground state is in some doubt; see the notes after the results.", "values": {"band_gap_eV": 0.4, "gap_type": "indirect", "valence_top_at": "near k = (0.32, 0.45, −0.32)", "conduction_bottom_at": "near k = (0.5, 0.15, −0.3)", "least_direct_gap_eV": 0.66, "least_direct_gap_at": "zone-boundary point k = (0.5, 0, −0.5)", "band_gap_with_spin_orbit_eV": null}, "structure": {"cell": {"a": 6.622, "b": 7.098, "c": 7.425, "alpha": 74.53, "beta": 89.86, "gamma": 62.93}, "sites": [["Mn", "2i", 0.2025, 0.0224, 0.1373], ["Mn", "2i", 0.2128, 0.0433, 0.6084], ["Ta", "2i", 0.4956, 0.5018, 0.2115], ["Se", "2i", 0.0598, 0.7292, 0.1865], ["Se", "2i", 0.0723, 0.7275, 0.6933], ["Se", "2i", 0.4656, 0.2241, 0.0709], ["Se", "2i", 0.4681, 0.2565, 0.5601]], "relaxed_in": "r²SCAN", "starting_structure": "a calculated one from the Alexandria database"}, "ground_state": {"method": "r²SCAN", "program": "dft", "energy_above_hull_meV_per_atom": 110, "band_gap_eV": 0.0, "band_gap_with_spin_orbit_eV": 0.0, "magnetic_order": "ferrimagnetic"}, "notes_on_the_results": {"notes": ["Both edges belong to the spin of the positive moments.", "The remaining notes are on the crystal's structure and ground state.", "The crystal's relaxation began in space group C2/m with 7 atoms in the primitive cell, and didn't keep that symmetry.", "Against the structure on which the magnetic orders were first compared, the lowest one's relaxation strains the crystal by up to 1.8% and shifts atoms by up to 0.28 Å.", "The ground state's bands, in r²SCAN, touch or overlap only slightly, and that functional can close a real gap."]}, "run_times": {"this_property": ["HSE06 single point with band energies, 2 runs (14 atoms, 60 k-points, spin-polarised): 78 s (bands at 7 k-points) and 79 s (bands at 13 k-points) on 32 vCPUs (AMD EPYC).", "PBEsol+U single point (14 atoms, 8 k-points, spin-polarised): 10 s on 4 vCPUs (Intel Xeon).", "HSE06 single point (14 atoms, 60 k-points, spin-polarised): 70 s on 32 vCPUs (AMD EPYC).", "Together these used 2.0 vCPU-hours."]}}